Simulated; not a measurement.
{"formula": "Tl2Cu(SO4)2·6H2O", "space_group": "P2_1/c", "property": "refractive index and optical absorption", "method": {"name": "r²SCAN by independent particles, moved to HSE06's gap, without excitons, local fields, phonons or spin–orbit coupling", "program": "dft", "known_error": "We have no test on magnets, and in our tests on 54 other crystals with direct gaps over 1.2 eV, it missed the refractive index measured below the gap by 3% on average."}, "notes": ["The onsets share the error of HSE06's gap. In our tests on nine magnetic oxides of copper, HSE06's gap was always wider than the measured one, by 1.4 eV on average.", "The remaining notes are on the crystal's structure and ground state.", "r²SCAN can choose the wrong magnetic order, or give one to a crystal that really has none."], "caution": "Some of these results are doubtful; see the notes after them.", "structure": {"cell": {"a": 6.195, "b": 12.273, "c": 9.219, "beta": 105.22}, "sites": [["Tl", "4e", 0.3468, 0.1473, 0.6224], ["Cu", "2a", 0, 0, 0], ["H", "4e", 0.001, 0.6935, 0.672], ["H", "4e", 0.0749, 0.6026, 0.793], ["H", "4e", 0.0839, 0.122, 0.2324], ["H", "4e", 0.3102, 0.6411, 0.5334], ["H", "4e", 0.3151, 0.09, 0.1975], ["H", "4e", 0.3277, 0.5599, 0.4046], ["S", "4e", 0.2711, 0.6356, 0.1098], ["O", "4e", 0.0323, 0.1189, 0.8035], ["O", "4e", 0.0513, 0.6666, 0.1346], ["O", "4e", 0.1574, 0.1095, 0.1514], ["O", "4e", 0.2389, 0.569, 0.9724], ["O", "4e", 0.2882, 0.5642, 0.5014], ["O", "4e", 0.3993, 0.5693, 0.2401], ["O", "4e", 0.4015, 0.735, 0.0988]], "relaxed_in": "r²SCAN", "starting_structure": "a measured one from the Crystallography Open Database"}, "values": {"refractive_index_at_long_wavelengths": 1.58, "electronic_permittivity": 2.5, "refractive_index_at_589_nm": 1.59, "refractive_index_at_589_nm_by_polarisation": {"at 46° from c": 1.59, "along b": 1.59, "at 30° from a": 1.6}, "birefringence_at_long_wavelengths": 0.017, "birefringence_at_589_nm": 0.018, "abbe_number": 67, "onset_of_direct_absorption_at_1_per_μm_eV": 5.3, "onset_above_band_gap_eV": 0.97, "onset_of_direct_absorption_at_10_per_μm_eV": 8.39, "direct_absorption_at_589_nm_per_μm": 0, "efficiency_of_an_ideal_solar_cell_0.5_μm_thick_by_direct_absorption_percent": 0.0}, "measured": ["Measured: refractive index 1.6096 (at 589 nm, middle principal value).", "Measured: refractive index 1.5996 (Tutton's salt, at 589 nm, least principal value).", "Measured: refractive index 1.619 (at 589 nm, greatest principal value).", "Measured: size of the birefringence 0.0194 (monoclinic Tutton's salt, single crystal, at 589 nm)."], "ground_state": {"method": "r²SCAN", "program": "dft", "energy_above_hull_meV_per_atom": 0, "magnetic_order": "ferromagnetic", "kind_of_order_is_decided_in_this_method": false}, "notes_on_the_results": {"notes": ["Every transition is moved up by 2.78 eV, which makes the least direct gap 4.34 eV, as in HSE06. That is also its band gap, to within 0.02 eV.", "The transition across r²SCAN's least direct gap, at Γ, is forbidden or nearly so: its Kane energy 2|p|²/m is under 0.01 eV. No transition at that point up to 3.0 eV higher has a mean Kane energy of 1 eV.", "Direct absorption that is under 1 per μm, but can still matter in a thick piece, begins at the least direct gap of 4.34 eV.", "Some polarisation reaches 1 per μm at 4.35 eV, but from 4.39 to 5.28 eV none does, and only at 5.45 eV do they all. The first polarisation lies at 11° from c and the last at 18° from a, 46° apart. In between, the strongest absorption falls back to 0.00 per μm, at 4.55 eV.", "Up to 11 eV, the mean ε₂, smoothed by 0.1 eV, has peaks of 0.22 at 6.9 eV, 2.7 at 9.3 eV and 2.4 at 10.6 eV.", "The shift exceeds the gap that it corrects, so the strength of the absorption near the edge is uncertain. Where that absorption is strong, the index is uncertain too, even at long wavelengths. In a magnet one shift for all transitions is crude, and those within an ion's own shell, which colour many such crystals, are missing. If p, d or f levels of Tl form a band edge, spin–orbit coupling mixes them, which can brighten a weak or forbidden transition, though not one that parity forbids, and can shrink the spread between polarisations.", "A weaker band lies below the main absorption, and the onset at 1 per μm may be either's.", "The remaining notes are on the crystal's structure and ground state.", "The magnetic order is undecided, since the lowest states are too close to rank with confidence.", "Without a U, the gap in r²SCAN of a compound with moments on an open d shell can be several times too narrow."]}, "run_times": {"this_property": ["HSE06 single point with band energies (62 atoms, 12 k-points, bands at 7 k-points, spin-polarised): 53 s on 32 vCPUs (AMD EPYC).", "r²SCAN single point with independent-particle optics (62 atoms, 60 k-points, 30-point k-mesh for the optics, 312 bands, k·p interpolation between the k-points, spin-polarised): 2.5 min on 16 vCPUs (Intel Xeon).", "r²SCAN single point with independent-particle optics (62 atoms, 60 k-points, 1 k-point for the optics, 82 empty bands, spin-polarised): 2.2 min on 16 vCPUs (AMD EPYC).", "Together these used 1.7 vCPU-hours."]}}